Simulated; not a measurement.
{"formula": "NiScGaO4", "space_group": "Imma", "property": "band gap and magnetic moments under pressure", "method": {"name": "r²SCAN+U (U = 2.4 eV on Ni), from cells of slightly less and more volume with the shape and atoms relaxed, at 0 K", "program": "dft", "known_error": "In our tests of r²SCAN on nine mostly stiff crystals without moments, the gap's dE/d ln V was on average 1.0 eV from the measured one and its dE/dP 7 meV per GPa, though a soft crystal's error per GPa can be many times that, and those tests say nothing of a magnet's slopes."}, "notes": ["The remaining notes are on the crystal's structure and ground state.", "In our tests on oxides of divalent Mn or Ni, the gap in r²SCAN with a U was mostly too narrow, by up to 1.8 eV.", "r²SCAN+U can choose the wrong magnetic order, or give one to a crystal that really has none."], "values": {"gap_slope_with_pressure_meV_per_GPa": 18.4, "gap_slope_with_log_volume_eV": -3.57, "least_direct_gap_slope_with_log_volume_eV": -3.56, "log_moment_slope_with_log_volume": 0.02, "hydrostatic_bulk_modulus_GPa": 194}, "structure": {"cell": {"a": 5.93, "b": 6.087, "c": 8.394}, "sites": [["Ni", "4c", 0.25, 0.25, 0.25], ["Sc", "4a", 0, 0, 0], ["Ga", "4e", 0, 0.25, 0.6269], ["O", "8h", 0, 0.0063, 0.2493], ["O", "8i", 0.2421, 0.25, 0.0017]], "relaxed_in": "r²SCAN+U (U = 2.4 eV on Ni)", "starting_structure": "a calculated one from the Alexandria database"}, "ground_state": {"method": "r²SCAN+U", "program": "dft", "energy_above_hull_meV_per_atom": 29, "band_gap_eV": 2.95, "magnetic_order": "antiferromagnetic"}, "notes_on_the_results": {"notes": ["With 2% less and more volume (steps of 0.02 in ln V), and the shape and atoms relaxed, in the same magnetic order, the pressure changes by +4.05 and −3.71 GPa, which is a bulk modulus of 194 GPa. Each 1% of volume changes a by 0.33%, b by 0.30% and c by 0.37%.", "The r²SCAN+U gap changes by +69 meV when squeezed and by −74 meV when stretched, so dE/d ln V is −3.57 eV and dE/dP is 18.4 meV per GPa.", "The gap stays direct, so the least direct gap has nearly the same slope.", "The integral of the spin density's size, which is 0.29 μB per atom, changes by −0.03% when squeezed and by +0.03% when stretched, so d ln m/d ln V is 0.02."]}, "run_times": {"this_property": ["r²SCAN+U relaxation in a fixed cell, 6 runs (28 atoms, 144 k-points, spin-polarised): from 33 s (2 steps) to 1.8 min (4 steps) on 16 vCPUs (AMD EPYC), summing to 6.4 min.", "r²SCAN+U single point with band energies, 3 runs (28 atoms, 144 k-points, bands at 47 k-points, spin-polarised): 30 to 38 s each on 16 vCPUs (AMD EPYC), summing to 99 s.", "Together these used 2.1 vCPU-hours."]}}